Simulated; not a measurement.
{"formula": "Cs3Sr2Cl7", "space_group": "I4/mmm", "property": "refractive index and optical absorption", "method": {"name": "r²SCAN+rVV10 by independent particles, moved to HSE06's gap, without excitons, local fields, phonons or spin–orbit coupling", "program": "dft", "known_error": "In our tests on 54 crystals with direct gaps over 1.2 eV, it missed the refractive index measured below the gap by 3% on average, while Abbe numbers were about a quarter too high, and absorption near the edge was often only half the measured."}, "notes": ["The onsets rest on HSE06's gap, which is too narrow in such halides, and leave out excitons, which lower a real edge and so take back part of that error. In our tests on five, that gap lay from 1.5 eV under the measured edge of absorption to 0.3 above it.", "The remaining notes are on the crystal's structure and ground state.", "The gap of a halide in r²SCAN+rVV10 is typically 25 to 35% too narrow, by our tests."], "values": {"refractive_index_at_long_wavelengths": 1.6, "electronic_permittivity": 2.54, "refractive_index_at_589_nm": 1.61, "refractive_index_at_589_nm_by_polarisation": {"across c": 1.61, "along c": 1.62}, "birefringence_at_long_wavelengths": 0.006, "birefringence_at_589_nm": 0.006, "abbe_number": 47, "onset_of_direct_absorption_at_1_per_μm_eV": 6.44, "onset_above_band_gap_eV": 0.13, "onset_of_direct_absorption_at_10_per_μm_eV": 7.44, "direct_absorption_at_589_nm_per_μm": 0, "efficiency_of_an_ideal_solar_cell_0.5_μm_thick_by_direct_absorption_percent": 0.0}, "structure": {"cell": {"a": 5.601, "c": 28.317}, "sites": [["Cs", "2a", 0, 0, 0], ["Cs", "4e", 0, 0, 0.1816], ["Sr", "4e", 0, 0, 0.3998], ["Cl", "2b", 0, 0, 0.5], ["Cl", "4e", 0, 0, 0.3003], ["Cl", "8g", 0, 0.5, 0.0956]], "relaxed_in": "r²SCAN+rVV10", "starting_structure": "a calculated one, made by putting other elements into a structure from the Materials Project or the Crystallography Open Database and relaxing it with the learned potential PET-OMat"}, "ground_state": {"method": "r²SCAN+rVV10", "program": "dft", "energy_above_hull_meV_per_atom": 35, "magnetic_order": "none"}, "notes_on_the_results": {"notes": ["Every transition is moved up by 0.74 eV, which makes the least direct gap 6.42 eV, as in HSE06. The band gap in HSE06 is 6.32 eV, and without phonons nothing is absorbed between the two.", "The transition across r²SCAN+rVV10's least direct gap, at Γ, is allowed: its Kane energy 2|p|²/m is 4.55 eV, as a mean over polarisations. That is summed over the 3 transitions within about 0.03 eV of the lowest.", "The polarisations' onsets lie close together: their spread, from where one reaches 1 per μm to where all do, is 0.01 eV.", "Up to 13 eV, the mean ε₂, smoothed by 0.1 eV, has peaks of 3.6 at 8.4 eV and 3.2 at 10.6 eV."]}, "run_times": {"this_property": ["HSE06 single point with band energies (12 atoms, 25 k-points, bands at 4 k-points): 17 s on 16 vCPUs (Intel Xeon).", "r²SCAN+rVV10 single point with independent-particle optics (12 atoms, 49 k-points, 140 bands, k·p interpolation between the k-points): 96 s on 4 vCPUs (Intel Xeon).", "r²SCAN+rVV10 single point with independent-particle optics (12 atoms, 49 k-points, 1 k-point for the optics, 56 empty bands): 46 s on 4 vCPUs (Intel Xeon).", "Together these used 14 vCPU-minutes."]}}